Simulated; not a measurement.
{"formula": "V", "space_group": "Im-3m", "property": "sound speeds, the Debye temperature, and rough estimates of the thermal conductivity", "method": {"name": "Christoffel's equation for sound, starting from the crystal as relaxed in rVV10", "program": "VASP 6.6.1", "run_in": "rVV10", "by_quantity": ["Debye temperature, longitudinal speed of sound, transverse speed of sound: rVV10, from the elastic constants"], "in_general": "The elastic constants, from strained cells in the ground state's own method, give the speeds and the Debye temperature. Cahill's model gives the conductivity of a glass, and Slack's formula a rough one for the crystal, with no scattering calculated and the anharmonicity guessed from Poisson's ratio. In our test on 51 measured crystals, with r²SCAN's elastic constants, Slack's was typically off by a factor of 2.6, either way. The ground state's own program gives the stresses. Our own scripts fit the elastic constants to them, and apply the published formulas."}, "structure": {"cell": {"a": 3.008}, "sites": [["V", "2a", 0, 0, 0]], "relaxed_in": "rVV10", "starting_structure": "a measured one from the Crystallography Open Database"}, "values": {"longitudinal_sound_speed_of_a_polycrystal_in_km/s": 6.16, "shear_sound_speed_of_a_polycrystal_in_km/s": 2.49, "Debye_mean_of_the_sound_speeds_in_km/s": 2.79, "highest_sound_speed_in_any_direction_in_km/s": 6.53, "lowest_sound_speed_in_any_direction_in_km/s": 2.14, "acoustic_impedance_of_a_polycrystal_in_MRayl": 38.3, "Debye_temperature_from_the_elastic_constants_in_K": 349, "least_lattice_thermal_conductivity_at_300_K_by_Cahill's_model_in_W/(m_K)": 0.93, "lattice_thermal_conductivity_at_300_K_by_Slack's_formula_in_W/(m_K)": null}, "notes_on_the_results": {"notes": ["Sound, from the elastic constants by VASP's rVV10: in a polycrystal 6.16 km/s lengthwise and 2.49 in shear, from a bulk modulus of 185 GPa, a shear modulus of 38.7 GPa and a density of 6.22 g/cm³. Its acoustic impedance is 38.3 MRayl.", "The three waves' speeds in km/s are 6.53, 2.14 and 2.14 along a. Over all directions they range from 2.14 to 6.53.", "Debye temperature: 349 K, from a mean speed of 2.79 km/s, which is over the single crystal's directions and weights the slowest waves most.", "Cahill's model gives 0.93 W/(m K) at 300 K for the conductivity that its lattice would have as a glass, which is roughly the least that it could have.", "In rVV10 it is a metal, whose electrons carry and scatter heat, so Slack's estimate is left out."]}, "run_times": {"this_calculation": ["The learned potential PET-OMat, finite-difference Hessian to precondition DFT's relaxation, 2 runs (1 atom): 1 s each on 4 vCPUs (AMD EPYC).", "VASP, rVV10 relaxation in a fixed cell for the elastic constants, 2 runs (1 atom, 31×31×31 k-mesh, 1 step): 93 to 98 s each on 16 vCPUs (Intel Xeon).", "Together these used 51 vCPU-minutes."]}}